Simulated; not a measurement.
{"formula": "MgTe6O13", "space_group": "R-3", "property": "refractive index and optical absorption", "method": {"name": "r²SCAN by independent particles, moved to HSE06's gap, without excitons, local fields, phonons or spin–orbit coupling", "program": "dft", "known_error": "In our tests on 54 crystals with direct gaps over 1.2 eV, it missed the refractive index measured below the gap by 3% on average, while Abbe numbers were about a quarter too high, and absorption near the edge was often only half the measured."}, "notes": ["If p, d or f levels of Te form a band edge, spin–orbit coupling mixes them, which can brighten a weak or forbidden transition, though not one that parity forbids.", "Coordinates of k are in the reciprocal axes of the conventional cell.", "The remaining notes are on the crystal's structure and ground state.", "The gap in r²SCAN is typically 20 to 30% too narrow, by our tests."], "caution": "Some of these results are doubtful; see the notes after them.", "structure": {"cell": {"a": 10.205, "c": 19.148}, "sites": [["Mg", "6c", 0, 0, 0.2434], ["Te", "18f", 0.0624, 0.2321, 0.9088], ["Te", "18f", 0.0832, 0.238, 0.4042], ["O", "6c", 0, 0, 0.412], ["O", "18f", 0.0021, 0.2524, 0.5528], ["O", "18f", 0.0516, 0.1921, 0.8136], ["O", "18f", 0.055, 0.183, 0.0693], ["O", "18f", 0.091, 0.8873, 0.307]], "relaxed_in": "r²SCAN", "starting_structure": "a measured one from the Crystallography Open Database"}, "values": {"refractive_index_at_long_wavelengths": 2.16, "electronic_permittivity": 4.68, "refractive_index_at_589_nm": 2.24, "refractive_index_at_589_nm_by_polarisation": {"across c": 2.27, "along c": 2.17}, "birefringence_at_long_wavelengths": 0.083, "birefringence_at_589_nm": 0.104, "abbe_number": 21, "onset_of_direct_absorption_at_1_per_μm_eV": 4.36, "onset_above_band_gap_eV": 0.11, "onset_of_direct_absorption_at_10_per_μm_eV": 4.39, "direct_absorption_at_589_nm_per_μm": 0, "efficiency_of_an_ideal_solar_cell_0.5_μm_thick_by_direct_absorption_percent": 0.0}, "ground_state": {"method": "r²SCAN", "program": "dft", "energy_above_hull_meV_per_atom": 1, "magnetic_order": "none"}, "notes_on_the_results": {"notes": ["Every transition is moved up by 0.76 eV, which makes the least direct gap 4.36 eV, as in HSE06. The band gap in HSE06 is 4.26 eV, and without phonons nothing is absorbed between the two.", "The transition across r²SCAN's least direct gap, at a point near k = (0.6, −0.35, 0.51), is weak: its Kane energy 2|p|²/m is 0.18 eV, as a mean over polarisations (0.19 across c and 0.15 along c). The first transition at that point whose mean Kane energy is 1 eV or more lies 0.35 eV higher. But absorption is strong just above that gap, so the transition across the least direct gap doesn't describe the edge.", "Up to 11 eV, the mean ε₂, smoothed, has a peak of 6.3 at 6.3 eV.", "Spin–orbit coupling, which is left out, narrows the least direct gap by 0.09 eV, and may move the onsets by as much.", "The onsets share the error of HSE06's gap. In our tests on crystals other than halides to which it gave 4 to 6 eV, HSE06 missed 14 measured band gaps by 0.4 eV on average, nearly always too narrow, and 28 edges of absorption by as much, either way."]}, "run_times": {"this_property": ["HSE06 single point with band energies (40 atoms, 16 k-points, bands at 5 k-points): 80 s on 16 vCPUs (AMD EPYC).", "r²SCAN single point with independent-particle optics, 2 runs (40 atoms, 50 k-points): 24 s (1 k-point for the optics, 70 empty bands) and 8.9 min (122 empty bands) on 16 vCPUs (AMD EPYC).", "Together these used 2.8 vCPU-hours."]}}